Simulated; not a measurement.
{"reaction": "Pt(allyl)2 → Pt(allyl) + allyl", "what": "Loss of allyl from bis(allyl)platinum as a radical, in the gas", "ligands": {"allyl": "allyl"}, "about": "Each species is calculated as one uncharged molecule in vacuum, in its lowest form found, whatever its form in a real solid, liquid or vapour. Molecules are chosen to fill series, and some have never been made.", "series": ["Loss of allyl from M(allyl)2 as a radical, in the gas", "Loss of X from Pt(allyl)X as a radical, in the gas", "Loss of X from PtX2 as a radical, in the gas", "Loss of allyl from Pt(allyl)Z as a radical, in the gas"], "method": {"program": "The DFT code, in Gaussian basis sets, with all electrons and scalar relativity (X2C).", "structures": "Shapes, conformers and spins were searched with the learned potential OrbMol-v2. The lowest few of each spin were then relaxed in PBE0-D3(BJ), which also gave the harmonic vibrations. That used x2c-TZVPPall on C and H, and the energies' basis on other atoms.", "energies": "Single points on those structures, each with a search for lower electronic states, in x2c-TZVPPall (quadruple zeta from K on) with added diffuse functions, and with no counterpoise correction. Open shells are unrestricted, and so is a singlet where that lowers it. Each species has the spin that is lowest in ωB97M-V, which is the main method. ωB97M(2) is a double hybrid. Its second-order term can fail badly for a partly filled d shell, above all in the first row.", "CCSD(T)": "On restricted Hartree–Fock orbitals, in x2c-TZVPPall, plus MP2's change on going to x2c-QZVPPall with added diffuse functions. Hf to Hg instead have cc-pwCVTZ-PP and cc-pwCVQZ-PP, with core potentials. The valence is correlated, with any shells just under it, and the rest is frozen. It isn't extrapolated to a complete basis. Where CCSD(T)'s reference wasn't Hartree–Fock's lowest determinant, both runs of MP2 kept that reference, by maximum overlap. ", "thermal_terms": "An ideal gas at 1 bar, of rigid rotors with PBE0-D3(BJ)'s unscaled harmonic vibrations. The entropy of modes under about 100 cm⁻¹ is damped by Grimme's formula. Only one conformer counts, so entropies and free energies of floppy molecules are rough. All the methods share these terms, and the spin–orbit shift.", "charges_and_bond_orders": "Intrinsic charges and spin populations come from the DFT code's own form of intrinsic atomic orbitals, and bond orders are Wiberg–Mayer indices in similar orbitals.", "spin_orbit_coupling": "Its shift is that of self-consistent two-component PBE0, in a triple-zeta basis with spin–orbit core potentials on heavy atoms. A light degenerate radical has its first-order lowering instead, and a free F, Cl or Br atom has its hydride's shift plus that lowering (an atom's from the DFT code's built-in PBE atom)."}, "check_against_measurements": "This reaction counts as unchecked, as the check had too few cases like it. On 30 measured transition metals' bond enthalpies (nearly all to F, Cl or methyl, and none of them to Zr or Hf), ωB97M-V is off by a mean of 18 kJ/mol (4.8%), and passes the marks that were set beforehand.", "check_of_the_search": "Of 139 random reactions that were searched again, with 2.5 times the effort and other random starts, 0 of 263 species and 2 of 32 saddles came out over 4 kJ/mol lower. The largest fall in a barrier was 41 kJ/mol (13%). The reaction enthalpies moved by a mean of 0.1 kJ/mol (0.04%). That leaves out 1 whose repeat hadn't ended.", "doubts": ["Some of these results are doubtful; see the notes after them."], "products_less_reactants": {"enthalpy_at_298_K_kJ_per_mol": {"ωB97M-V": 396.4, "PBE0-D3(BJ)": 389.1, "r²SCAN-D4": 373.4, "ωB97M(2)": 420.8, "CCSD(T)": 397.1}, "agreement": "The 5 values agree on its sign. They span 47 kJ/mol, or 12% of ωB97M-V's.", "its_parts_kJ_per_mol": {"ωB97M-V electronic energy": 411.0, "spin–orbit shift": -1.5, "PBE0-D3(BJ) zero-point energy": -17.4, "heating to 298 K": 4.4}, "PBE0-D3(BJ)_entropy_at_298_K_J_per_mol_K": 218, "ωB97M-V_Gibbs_energy_at_1_bar_kJ_per_mol": {"298 K": 331, "500 K": 287, "700 K": 243}, "D3(BJ)_dispersion's_part_of_PBE0's_value_kJ_per_mol": 12.6}, "the_broken_bond_in_PBE0-D3(BJ)": {"ligand": "allyl", "binds": "by 3 of its 3 possible donor atoms", "distances_Å": {"Pt–C": [2.1, 2.152, 2.153]}, "sum_of_those_bonds'_orders": 1.22, "ligand's_intrinsic_charge_e": -0.33, "ligand's_Bader_charge_e": -0.15, "electronic_energy_to_part_the_unrelaxed_fragments_kJ_per_mol": 470, "their_relaxation_afterwards_kJ_per_mol": {"the rest": -22, "the ligand": -43}}, "ceilings_on_the_rate": {"method": "A rough ceiling, as no path was searched: the equilibrium constant, times the rate at which the two products would rejoin if every collision of hard spheres 5 Å across did so, and at most kT/h. A barrier to rejoining, a change of spin or the need to line up makes the real rate lower, perhaps by powers of ten. It's the forward rate alone, in the high-pressure limit, so a small molecule at a reactor's pressure can be far slower, and a surface far faster. The rates aren't checked against measurements, and an error of 10 kJ/mol changes one 8-fold at 300 °C. The methods share their entropies, whose error can be tenfold too, and isn't in the spread.", "200 °C": {"log10_of_the_rate_per_s": {"ωB97M-V": -22.5, "PBE0-D3(BJ)": -21.7, "r²SCAN-D4": -20.0, "ωB97M(2)": -25.2, "CCSD(T)": -22.6}, "spread_across_methods_in_powers_of_ten": 5.2, "in_ωB97M-V": {"set_by": "the products' parting", "ΔH_kJ_per_mol": 396, "log10_of_the_prefactor_of_exp(−ΔH/RT)_per_s": 21.2}}, "300 °C": {"log10_of_the_rate_per_s": {"ωB97M-V": -14.9, "PBE0-D3(BJ)": -14.3, "r²SCAN-D4": -12.8, "ωB97M(2)": -17.2, "CCSD(T)": -15.0}, "spread_across_methods_in_powers_of_ten": 4.3, "in_ωB97M-V": {"set_by": "the products' parting", "ΔH_kJ_per_mol": 395, "log10_of_the_prefactor_of_exp(−ΔH/RT)_per_s": 21.1}}, "400 °C": {"log10_of_the_rate_per_s": {"ωB97M-V": -9.6, "PBE0-D3(BJ)": -9.0, "r²SCAN-D4": -7.8, "ωB97M(2)": -11.5, "CCSD(T)": -9.7}, "spread_across_methods_in_powers_of_ten": 3.7, "in_ωB97M-V": {"set_by": "the products' parting", "ΔH_kJ_per_mol": 394, "log10_of_the_prefactor_of_exp(−ΔH/RT)_per_s": 21.0}}}, "species": [{"species": "Pt(allyl)2", "name": "bis(allyl)platinum", "formula": "C6H10Pt", "spin": "singlet", "spins_tried": ["singlet", "triplet"], "starts_relaxed": {"by the learned potential": 38, "by DFT, until clearly higher": 3}, "in_PBE0-D3(BJ)": {"bonds_to_the_centre": [{"ligand": "allyl", "count": 2, "binds": "by 3 of its 3 possible donor atoms", "distances_Å": {"Pt–C": [2.1, 2.152, 2.153]}, "sum_of_those_bonds'_orders": 1.22, "ligand's_intrinsic_charge_e": -0.33}], "angles_degrees": {"allyl–Pt–allyl": [177]}, "centre's_charge_e": {"intrinsic": 0.67, "Bader": 0.31}, "dipole_moment_D": 0.32, "highest_filled_level_eV": -6.08, "orbital_gap_eV": 5.79, "zero_point_energy_kJ_per_mol": 373.3, "entropy_at_298_K_J_per_mol_K": 364, "strongest_harmonic_infrared_bands_[cm⁻¹,km/mol]": [[543, 47], [941, 43], [1536, 26], [3140, 19], [3236, 21]], "atoms_Å": "Pt 0.000 0.000 0.000; C -0.950 1.914 -0.263; C -1.899 0.864 -0.241; C -1.809 -0.221 -1.144; H -0.561 2.281 -1.208; H -0.970 2.639 0.539; H -2.527 0.754 0.638; H -1.500 -0.056 -2.172; H -2.463 -1.070 -0.992; C 2.011 0.324 0.697; C 1.604 -1.016 0.895; C 1.149 -1.810 -0.184; H 2.204 0.935 1.569; H 2.564 0.603 -0.194; H 1.383 -1.345 1.907; H 1.622 -1.734 -1.158; H 0.707 -2.772 0.038"}}, {"species": "Pt(allyl)", "name": "(allyl)platinum", "formula": "C3H5Pt", "spin": "doublet", "⟨S²⟩_in_ωB97M-V": 0.763, "spins_tried": ["doublet", "quartet"], "starts_relaxed": {"by the learned potential": 30, "by DFT, until clearly higher": 2}, "in_PBE0-D3(BJ)": {"bonds_to_the_centre": [{"ligand": "allyl", "count": 1, "binds": "by 2 of its 3 possible donor atoms", "distances_Å": {"Pt–C": [2.005, 2.118, 2.491]}, "sum_of_those_bonds'_orders": 1.63, "ligand's_intrinsic_charge_e": -0.13}], "centre's_charge_e": {"intrinsic": 0.13, "Bader": -0.04}, "centre's_intrinsic_spin_population": 0.61, "dipole_moment_D": 1.13, "highest_filled_level_eV": -4.96, "orbital_gap_eV": 2.85, "zero_point_energy_kJ_per_mol": 182.1, "entropy_at_298_K_J_per_mol_K": 325, "strongest_harmonic_infrared_bands_[cm⁻¹,km/mol]": [[416, 38], [657, 12], [829, 37], [1020, 25], [1542, 26]], "atoms_Å": "Pt 0.000 0.000 0.000; C -2.342 -0.350 0.773; C -1.357 -1.299 0.979; C -0.160 -0.986 1.738; H -2.405 0.541 1.385; H -3.142 -0.535 0.070; H -1.440 -2.265 0.491; H 0.564 -1.781 1.890; H -0.239 -0.296 2.576"}}, {"species": "allyl", "name": "allyl radical", "formula": "C3H5", "smiles": "[CH2]C=C", "spin": "doublet", "⟨S²⟩_in_ωB97M-V": 0.783}], "notes_on_the_results": {"doubts": ["The DFT code warned of allyl in CCSD(T) (reference not lowest), so that method's value is less sure."]}, "run_times": ["search over shapes, conformers and spins, with the learned potential OrbMol-v2, 3 runs (8 to 17 atoms): 24 to 122 s each on 4 vCPUs (AMD EPYC, Intel Xeon).", "PBE0-D3(BJ) relaxations and vibrations, in the DFT code (17 atoms): 293 s on 8 vCPUs (AMD EPYC).", "single points in four functionals, with PBE0's charges and bond orders, in the DFT code (17 atoms): 249 s on 8 vCPUs (AMD EPYC).", "PBE0-D3(BJ) relaxations and vibrations, in the DFT code, 2 runs (8 to 9 atoms): 36 to 481 s each on 4 vCPUs (AMD EPYC).", "single points in four functionals, with PBE0's charges and bond orders, in the DFT code, 2 runs (8 to 9 atoms): 14 to 349 s each on 4 vCPUs (AMD EPYC).", "PBE0 single points without and with spin–orbit coupling, in the DFT code (17 atoms): 18 s on 8 vCPUs (AMD EPYC).", "CCSD(T) in a triple-zeta basis, and MP2 in a quadruple-zeta one, in the DFT code, 2 runs (9 to 17 atoms): 280 to 467 s each on 16 vCPUs (AMD EPYC).", "PBE0 single points without and with spin–orbit coupling, in the DFT code, 2 runs (8 to 9 atoms): 6 to 58 s each on 4 vCPUs (AMD EPYC).", "CCSD(T) in a triple-zeta basis, and MP2 in a quadruple-zeta one, in the DFT code, 2 runs (8 atoms): 27 to 34 s each on 8 vCPUs (AMD EPYC).", "PBE0-D3(BJ) single points of the two unrelaxed fragments, in the DFT code (9 atoms): 34 s on 4 vCPUs (AMD EPYC)."]}